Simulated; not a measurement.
{"step": "cyclo[C(CH2CH3)(SiCl3)CHCHCHCH]* → (EtCp)* + SiCl3*", "abbreviations": {"EtCp": "ethylcyclopentadienyl, C7H9"}, "face": "NiSi(111)", "about": "Part of a network of reactions for the thermal atomic layer deposition of NiSi on itself. The slab was cut from the crystal at rev-vdW-DF2's lattice (a = 5.156, b = 3.364, c = 5.600 Å), and is 8.2 Å thick, with its lowest 57% of atoms held and Ni and Si outermost. In rev-vdW-DF2 it had the lowest surface energy, by only 1 to 3%, of 39 endings of 9 low-index faces that aren't polar, each in its smallest cell, at chemical potentials midway between those of the film's equilibria with its two neighbouring solids. In rev-vdW-DF2's tests of this slab with Cl, CO and an adatom, a finer k-mesh than the energies' moved an energy of adsorption by up to 0.01 eV (0.8%), a wider cell (where the site was the same) by 0.009 eV (0.7%), and more held layers by 0.03 eV (2.3%), where the percentages are of those energies' mean size.", "method": "Plane-wave PAW DFT in our DFT code. rev-vdW-DF2 made the structures and vibrations, from starts that learned potentials proposed, and r²SCAN+rVV10, optB88-vdW and RPBE are single points on those structures. optB88-vdW is close kin to rev-vdW-DF2, so their agreement shows little, and RPBE has no dispersion, so it binds large fragments too weakly. A star marks what is adsorbed. Each fragment is alone in its cell on a clean face, where a film that grows is crowded and rough. Energies are electronic, with no zero-point energy unless they say so. The slab is Ni56Si64, with its lowest 68 atoms held, in a cell of 1.54 nm² by 27.5 Å, with a dipole correction. Its k-mesh is 2×2 shifted for structures and 3×3 shifted for energies, which are extrapolated from a Gaussian smearing of 0.2 eV. Each energy had a search for lower electronic states. rev-vdW-DF2's also tested for a magnet, and the other methods have spin only where it found one. Wavenumbers are with the slab held still, so by the reduced mass the stretch of a bond to one of its atoms is too low, by up to about half where that atom is much the lighter. Reactants and products are each at their lowest found, and apart, from runs that aren't among those timed here. For a metal complex that any cycle doses, a whole silane, H2, O2, O3 and N2O, that is only among the forms in which it lands from the gas. Free molecules and solids were relaxed in rev-vdW-DF2 too, in cells and meshes of their own, and each method has one cutoff for them and the slab. Atoms count as bonded within 1.22 times the sum of their covalent radii plus 0.1 Å, and hollows of different stacking aren't told apart.", "search": "The learned potential PET-MAD began 18 scans and 40 guesses with the bonds half made, and refined the lowest, which it also tried at 24 other places. Another learned potential climbed from 32 copies of the lowest tops. DFT tried 3 of the lowest paths, and a lower one may exist. Moves between sites and conformers are taken to be faster than the step. One calculator jumped between all these structures, which is the likely cause of any warning on its trajectory's energy.", "known_errors": ["Against 15 barriers of small molecules on Ru, Rh, Ir and NiAl, derived from measurements (three are those of functionals that match molecular beams, one of them RPBE), the mean absolute error was 0.41 eV (46% of the mean size) in rev-vdW-DF2, 0.50 (55%) in r²SCAN+rVV10, 0.35 (39%) in optB88-vdW and 0.16 (18%) in RPBE. On average rev-vdW-DF2 put the 7 from the gas 0.56 eV (77%) too low, the 5 splittings on the surface 0.29 eV (31%) too low and the 3 recombinations 0.28 eV (22%) too high. In rev-vdW-DF2, 29 differences between them of over 0.2 eV (0.87 on average) were 58% off, and 86% had the right sign. So rev-vdW-DF2 missed our pass mark (0.2 eV and 25%, with differences under 50% off and 85% right in sign). RPBE met it. Trends between faces are barely tested. No measured case had a halogen, a precursor or a large ligand, or was on Mo or a silicide.", "A random 162 steps were searched again on PET-MAD alone, about three times as hard and from another seed. In rev-vdW-DF2 its top was over 0.1 eV lower (about 14% of a typical barrier) in 24, and that much higher in 11. Only 10 of the lower ones were converged saddles that lead to the products, and those were at most 0.5 eV lower.", "As a test of the program alone, VASP made r²SCAN+rVV10 single points on the same structures for 1099 steps of smaller fragments without spin. Its barriers differed from our DFT code's by a mean 0.004 eV (0.6% of their mean size), and by at most 0.03."], "outcome": "The top is a saddle that was converged on DFT's forces, with a negative curvature along its mode. DFT relaxations from its two sides gave the structures before and after it. Those could stop at 0.05 eV/Å, so either may be a shelf and no true minimum.", "top_above_the_reactants_eV": {"rev-vdW-DF2": 1.82, "r²SCAN+rVV10": 2.25, "optB88-vdW": 1.64, "RPBE": 1.57, "range": "0.68 eV, 37% of their mean size (0.61 eV without RPBE)"}, "top_above_the_free_molecule_eV": {"rev-vdW-DF2": 0.04, "r²SCAN+rVV10": 0.16, "optB88-vdW": -0.12, "RPBE": 1.5, "range": "1.62 eV, 356% of their mean size (0.28 eV without RPBE)", "signs": "differ"}, "reaction_energy_eV": {"rev-vdW-DF2": -1.23, "r²SCAN+rVV10": -1.3, "optB88-vdW": -1.28, "RPBE": -1.25, "range": "0.07 eV, 6% of their mean size (0.07 eV without RPBE)", "signs": "agree"}, "rates": {"about": "By transition-state theory, at kT/h over the highest in free energy of the top and the two sides, with no tunnelling, diffusion or count of equivalent paths. Where two fragments meet, a constant is per site, and is to be multiplied by both coverages. The adsorbate's atoms vibrate harmonically on a rigid slab, with imaginary modes and those under 50 cm⁻¹ raised to that, which understates the entropy of what is loosely bound.", "°C": [200, 300, 400], "forward": {"rev-vdW-DF2_zero_point_change_to_the_top_eV": -0.06, "rev-vdW-DF2_prefactor_over_the_top_at_300_°C_per_s": "1.4e+15", "log10_rate_constant_per_s": {"rev-vdW-DF2": [-3.8, -0.3, 2.1], "r²SCAN+rVV10": [-8.2, -4.0, -1.1], "optB88-vdW": [-1.8, 1.3, 3.5], "RPBE": [-1.0, 1.9, 4.0], "range": [7.2, 5.9, 5.1], "range_without_RPBE": [6.4, 5.3, 4.6]}}, "backward": {"rev-vdW-DF2_zero_point_change_to_the_top_eV": -0.05, "rev-vdW-DF2_prefactor_over_the_top_at_300_°C_per_s": "1.8e+14", "log10_rate_constant_per_s": {"rev-vdW-DF2": [-17.8, -12.1, -8.1], "r²SCAN+rVV10": [-23.0, -16.4, -11.8], "optB88-vdW": [-16.3, -10.9, -7.1], "RPBE": [-15.3, -10.1, -6.4], "range": [7.7, 6.3, 5.4], "range_without_RPBE": [6.7, 5.5, 4.7]}}, "from_the_gas": {"about": "Of an ideal gas that is trapped at every collision, and then either leaves or takes this step, on 15 sites a nm².", "collisions_per_site_and_s_at_10_Pa": [5400.0, 4900.0, 4500.0], "log10_chance_per_collision": {"rev-vdW-DF2": [-5.3, -5.1, -5.0], "r²SCAN+rVV10": [-6.5, -6.1, -5.8], "optB88-vdW": [-3.6, -3.7, -3.7], "RPBE": [-20.8, -17.9, -15.9], "range": [17.2, 14.2, 12.2], "range_without_RPBE": [2.9, 2.4, 2.1]}}}, "in_rev-vdW-DF2": {"apart": {"cyclo[C(CH2CH3)(SiCl3)CHCHCHCH]*": "C to 1 Si (×3); C to 1 Ni", "(EtCp)*": "C to 1 Si (×3)", "SiCl3*": "Si to 1 Si"}, "along_the_path": {"before": {"eV_against_the_top_on_the_structures_mesh": -1.55, "parting_C8–Si9_Å": 1.9, "bonded": "C to 1 Si (×2)"}, "top": {"eV_against_the_top_on_the_structures_mesh": 0.0, "parting_C8–Si9_Å": 3.15, "bonded": "C to 1 Si (×2)"}, "after": {"eV_against_the_top_on_the_structures_mesh": -1.44, "parting_C8–Si9_Å": 5.72, "bonded": "Cl to 1 Si; C to 1 Si (×3)"}}, "at_the_top": {"bonds_to_the_slab_Å": {"C17–Si(s)": [1.99], "C19–Si(s)": [2.0]}, "own_bonds_Å": {"C1–C5": 1.54, "C5–C8": 1.5, "Si9–Cl10": 2.11, "Si9–Cl11": 2.18, "Si9–Cl12": 2.19, "C8–C13": 1.42, "C13–C15": 1.38, "C15–C17": 1.47, "C8–C19": 1.46, "C17–C19": 1.52}, "bader_charge_e": -1.21, "bader_charges_e": {"C1": 0.02, "C5": 0.05, "C8": -0.01, "Si9": 1.64, "Cl10": -0.72, "Cl11": -0.73, "Cl12": -0.72, "C13": -0.01, "C15": -0.03, "C17": -0.55, "C19": -0.51}, "work_function_eV": {"clean": 4.92, "with_it": 5.24}, "largest_move_of_a_slab_atom_Å": 0.3, "wavenumbers_cm-1": "85i 15 18 24 49 56 60 78 86 108 140 147 152 165 186 199 220 306 322 377 383 393 467 560 612 635 753 772 802 874 902 922 942 956 979 1017 1021 1046 1073 1133 1153 1216 1251 1268 1328 1358 1407 1419 1437 1445 1453 2869 2934 2950 2969 2981 3004 3021 3099 3122", "structure_Å": "C1 0.00 0.00 3.22; H2 -0.79 -0.35 3.89; H3 -0.27 -0.30 2.19; H4 0.93 -0.52 3.49; C5 0.20 1.52 3.33; H6 0.42 1.77 4.38; H7 1.08 1.84 2.74; C8 -1.00 2.31 2.89; Si9 0.07 4.97 4.20; Cl10 0.75 5.88 5.99; Cl11 -0.76 6.65 3.09; Cl12 1.94 4.73 3.08; C13 -2.34 2.05 3.28; H14 -2.64 1.32 4.03; C15 -3.19 2.88 2.59; H16 -4.27 2.93 2.73; C17 -2.44 3.80 1.72; H18 -2.43 4.82 2.16; C19 -1.02 3.23 1.76; H20 -0.21 3.98 1.73; Si(s) -3.21 4.18 -0.08; Si(s) -0.59 2.38 0.00"}}, "notes": ["cyclo[C(CH2CH3)(SiCl3)CHCHCHCH]* is taken as it lands from the gas, with no full bond from its Si to the slab. A form with one may be much lower, and may be the one in which it lands on another face.", "Whatever has over nine atoms other than H is in a wider cell than the rest. Each energy is taken against its own cell's clean slab."], "run_times": ["a search for a fragment's poses with the learned potential PET-MAD (140 atoms): 1,430 s on 16 vCPUs (AMD EPYC).", "a search for a step's saddles with the learned potential PET-MAD (140 atoms): 4,582 s on 16 vCPUs (AMD EPYC).", "rev-vdW-DF2 search for a saddle and its ends in our DFT code, with the learned potential PET-MAD choosing the steps, 2 runs (140 atoms): 1,722 to 5,092 s each on 16 vCPUs (AMD EPYC).", "rev-vdW-DF2 relaxation of a slab in our DFT code (120 atoms): 55 s on 16 vCPUs (AMD EPYC).", "rev-vdW-DF2 single point on a slab in our DFT code, with a search for lower electronic states, 3 runs (120 to 140 atoms): 36 to 1,108 s each on 16 vCPUs (AMD EPYC).", "r²SCAN+rVV10 single point on a slab in our DFT code, with a search for lower electronic states, 2 runs (120 to 140 atoms): 214 to 398 s each on 16 vCPUs (AMD EPYC).", "optB88-vdW single point on a slab in our DFT code, with a search for lower electronic states, 2 runs (120 to 140 atoms): 69 to 162 s each on 16 vCPUs (AMD EPYC).", "RPBE single point on a slab in our DFT code, with a search for lower electronic states, 2 runs (120 to 140 atoms): 54 to 121 s each on 16 vCPUs (AMD EPYC).", "searches for saddles and their ends with a learned potential, and not DFT (140 atoms): 39 s on one shared H100.", "rev-vdW-DF2 force constants of an adsorbate by finite differences in our DFT code, 4 runs (140 atoms): 1,193 to 1,497 s each on 16 vCPUs (AMD EPYC)."]}